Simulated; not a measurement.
{"material": "amorphous SiO₂/largely crystalline HfO₂ with an oxide layer of 75% La and 25% Lu", "family": "dipole layers between amorphous silica and largely crystalline hafnia", "design": {"dopant": "Lu", "codopant": "La", "share": 75}, "added_cations_1e14_per_cm2": {"La": 5.44, "Lu": 1.81}, "method": "Learned potentials made this structure. NEP89 quenched the two films, and PET-MAD relaxed them, and then, with every mass set to 25 u, melted the middle of the stack at 5000 K, held it at 3200 K for 4.5 ps, cooled it to 1400 K in 9 ps and then to 100 K, and relaxed it. r²SCAN at 500 eV (PAW, Γ point, dipole correction) then relaxed it for up to 12 steps, towards 0.12 eV/Å. Atoms tagged 0 stayed where the potentials put them, and those tagged 2 moved as one body. The undoped stacks' and crystalline oxides' values were calculated beforehand in the DFT code, with the same PAW files. A threshold shift is the vacuum step of a blank, which is the same stack with a layer of HfO₂, less this stack's.", "check_against_measurements": "This method missed its check: for six elements, differences between mean shifts were 0.32 V off, where 0.25 was allowed and predicting no change gives 0.44. That supports a large change's direction, and not its size. The other quantities are unchecked. No measured shift was compared for Lu.", "limits": "There is no silicon channel, gate metal or fixed charge, and the layer was put at the interface by hand. The potentials have no explicit long-range electrostatics. PET-MAD's energies favour large dipoles more than r²SCAN's do, so it probably exaggerates differences between layers. The slab's free faces can set its gap. The melt's height is fixed by an assumed volume for each oxide, which the added thickness mostly repeats.", "note": "This is one small glass. Its step scatters from glass to glass by 0.6 to 1.2 V, depending on the layer, so only the mean of many is a prediction. A state's shares are as the DFT code divides it among the atoms, and another division would give other shares.", "zero_of_the_shifts": "The blank only adds HfO₂ to HfO₂, which should shift nothing, yet its vacuum step lies 0.26 ± 0.05 V from that of the stack with no layer, for an unknown cause. So the zero of these shifts is unsure by about that much, and those from the blank were mostly more negative than the measured ones.", "threshold_shift_of_all_cells_V": {"mean": -0.518, "standard_error": 0.065, "cells": 128, "mean_from_the_stack_with_no_layer": -0.254}, "r2SCAN": {"vacuum_step_hafnia_less_silica_eV": -1.186, "slab_gap_eV": 3.8, "highest_filled_state_shares": {"O": 0.96, "Si": 0.0, "Hf": 0.04, "La": 0.0, "Lu": 0.0}, "lowest_empty_state_shares": {"O": 0.1, "Si": 0.0, "Hf": 0.04, "La": 0.86, "Lu": 0.0}, "threshold_shift_V": -0.109, "largest_force_left_eV_per_angstrom": 0.556, "dopants": {"La": {"effective_coordination_number": 5.36, "oxygen_bond_angstrom": 2.465, "share_of_its_oxygens_on_Si": 0.53, "share_of_its_oxygens_on_Hf": 0.66}, "Lu": {"effective_coordination_number": 4.76, "oxygen_bond_angstrom": 2.178, "share_of_its_oxygens_on_Si": 0.6, "share_of_its_oxygens_on_Hf": 0.4}}, "Si_O_Si_bridges": 37, "oxygens_on_one_Si": 22, "O_O_bonds": 0}, "structure_from_the_learned_potentials": {"cell_angstrom": [10.5, 10.5, 29.0], "elements": "O O Si O O O O Si O O O Si O O O Si O Si Si O O O O O O O Si O Si Si O O O Si O O Si O Si O Si O O O O Si O O Si O Si O O O O Si O O Si O O Si Si O O Si Si O Si Si O O O O Hf O O O O O O O O O Hf Hf O Hf Hf O O Hf O Hf O O O Hf O Hf Hf O O O O O O Hf Hf O O O Hf Hf O O Hf O Hf O O Hf O O O Hf O O O O Hf Hf O Hf O O O Hf O O O O Hf Hf La La O La O O La O O O Lu O O O Lu La O O La O", "tags": "10001001100001100100101100100110101011111001100111110011100001001111001122121112221222121112211211212121222122111212121122221221111222112111212111111111111111111111", "positions_angstrom": [[6.397, 9.079, 9.728], [10.329, 9.98, 5.29], [3.38, 1.358, 5.993], [6.757, 5.049, 8.187], [0.389, 9.109, 9.927], [6.169, 8.656, 5.49], [4.841, 9.188, 7.672], [2.661, 7.742, 13.497], [4.03, 7.93, 12.541], [3.032, 5.545, 5.065], [8.821, 7.913, 5.366], [7.364, 7.682, 6.033], [7.902, 3.769, 6.218], [8.59, 7.675, 10.031], [3.311, 1.934, 10.351], [0.332, 0.782, 6.108], [10.494, 8.426, 7.398], [4.248, 2.058, 8.985], [10.331, 9.633, 8.487], [9.469, 2.91, 8.214], [9.599, 4.075, 10.841], [4.723, 3.605, 8.814], [4.583, 5.994, 9.718], [5.367, 0.899, 9.216], [10.488, 4.592, 6.51], [1.016, 7.548, 5.099], [10.281, 3.479, 9.545], [3.54, 8.05, 5.727], [9.413, 3.357, 6.653], [1.653, 5.657, 16.442], [4.726, 0.644, 13.168], [0.295, 0.471, 7.712], [0.766, 2.252, 9.974], [10.304, 8.426, 5.768], [0.131, 6.978, 11.492], [1.853, 0.997, 5.673], [9.847, 8.228, 10.907], [2.027, 6.346, 13.083], [7.967, 9.566, 12.99], [5.22, 5.485, 18.516], [1.917, 2.452, 11.105], [9.912, 2.078, 5.786], [6.963, 6.157, 5.73], [6.456, 4.452, 10.735], [0.854, 4.712, 9.003], [3.625, 4.202, 5.831], [1.872, 6.428, 7.23], [3.457, 7.764, 14.92], [7.748, 8.608, 9.006], [3.774, 9.467, 10.101], [5.643, 4.842, 9.374], [8.76, 9.656, 14.441], [3.558, 1.579, 7.6], [3.666, 2.724, 5.141], [5.403, 6.031, 15.773], [5.035, 9.774, 9.175], [1.863, 9.117, 13.172], [4.324, 0.111, 5.526], [2.386, 6.914, 5.747], [5.187, 4.408, 6.198], [7.48, 7.823, 7.633], [6.587, 4.436, 12.334], [4.714, 9.126, 6.071], [2.556, 3.998, 7.054], [9.231, 9.338, 11.974], [6.051, 1.448, 13.506], [4.693, 6.269, 17.198], [1.97, 4.0, 11.585], [6.7, 4.818, 6.576], [1.29, 4.928, 7.466], [6.075, 2.968, 12.895], [8.724, 9.877, 8.712], [6.471, 5.705, 23.871], [1.22, 8.459, 22.11], [4.865, 0.292, 19.815], [1.212, 5.731, 21.919], [0.678, 5.163, 17.726], [10.357, 1.766, 15.953], [4.584, 3.084, 17.481], [4.724, 8.461, 22.099], [4.723, 0.486, 21.914], [6.471, 0.455, 23.866], [7.884, 7.176, 16.237], [2.968, 5.706, 23.865], [9.973, 9.579, 22.408], [8.219, 1.742, 23.503], [5.833, 8.989, 15.371], [8.219, 6.99, 23.501], [0.304, 8.82, 18.585], [4.706, 0.224, 17.745], [1.306, 3.089, 18.982], [4.72, 1.743, 23.497], [4.719, 3.209, 22.108], [6.051, 1.634, 17.196], [3.311, 1.752, 19.835], [9.97, 8.143, 23.935], [7.857, 2.67, 17.452], [9.4, 1.052, 17.511], [6.468, 8.146, 23.922], [4.688, 3.611, 19.445], [4.72, 6.996, 23.492], [6.531, 4.296, 20.289], [6.468, 2.896, 23.932], [6.078, 1.945, 19.362], [1.216, 3.206, 22.107], [9.968, 5.702, 23.871], [8.226, 8.456, 22.11], [7.735, 9.094, 16.057], [9.966, 4.325, 22.401], [9.967, 2.894, 23.928], [9.305, 7.446, 18.703], [9.512, 1.85, 19.401], [1.146, 5.004, 19.702], [2.967, 4.327, 22.401], [1.905, 4.381, 15.522], [2.974, 8.145, 23.922], [9.428, 6.139, 16.97], [9.974, 0.453, 23.88], [1.154, 1.344, 19.918], [5.72, 5.575, 13.14], [2.968, 2.895, 23.928], [2.973, 9.578, 22.397], [8.226, 0.48, 21.923], [4.722, 5.73, 21.915], [9.817, 4.423, 20.3], [1.219, 1.742, 23.5], [2.975, 0.454, 23.864], [3.198, 9.496, 20.212], [7.475, 0.142, 17.311], [6.23, 9.366, 20.237], [8.19, 3.421, 19.4], [6.47, 4.327, 22.402], [8.217, 3.202, 22.108], [1.217, 6.992, 23.499], [4.774, 7.83, 17.733], [0.935, 0.528, 18.158], [8.218, 5.73, 21.919], [3.216, 7.861, 19.114], [1.721, 1.352, 12.299], [9.22, 4.853, 15.464], [1.216, 0.484, 21.919], [1.457, 7.075, 19.482], [6.477, 9.578, 22.397], [5.429, 7.414, 13.987], [2.15, 2.416, 16.784], [0.561, 0.283, 14.254], [3.058, 4.569, 20.253], [10.363, 5.005, 12.83], [8.186, 5.109, 18.276], [2.457, 0.484, 15.494], [2.613, 6.157, 10.748], [10.367, 9.782, 20.197], [9.684, 9.535, 17.008], [8.028, 4.606, 13.053], [3.305, 10.32, 11.94], [6.951, 8.324, 13.021], [7.315, 0.564, 12.898], [0.681, 6.88, 15.996], [3.762, 9.46, 16.258], [7.153, 4.339, 15.322], [6.226, 1.778, 15.139], [3.051, 6.05, 17.248], [7.379, 6.855, 19.818], [2.27, 8.806, 17.738]]}, "structure_after_r2SCAN": {"cell_angstrom": [10.5, 10.5, 29.0], "elements": "O O Si O O O O Si O O O Si O O O Si O Si Si O O O O O O O Si O Si Si O O O Si O O Si O Si O Si O O O O Si O O Si O Si O O O O Si O O Si O O Si Si O O Si Si O Si Si O O O O Hf O O O O O O O O O Hf Hf O Hf Hf O O Hf O Hf O O O Hf O Hf Hf O O O O O O Hf Hf O O O Hf Hf O O Hf O Hf O O Hf O O O Hf O O O O Hf Hf O Hf O O O Hf O O O O Hf Hf La La O La O O La O O O Lu O O O Lu La O O La O", "tags": "10001001100001100100101100100110101011111001100111110011100001001111001122121112221222121112211211212121222122111212121122221221111222112111212111111111111111111111", "positions_angstrom": [[6.427, 9.052, 9.735], [10.329, 9.98, 5.29], [3.38, 1.358, 5.993], [6.757, 5.049, 8.187], [0.473, 9.059, 9.862], [6.169, 8.656, 5.49], [4.841, 9.188, 7.672], [2.911, 7.663, 13.373], [4.247, 7.686, 12.37], [3.032, 5.545, 5.065], [8.821, 7.913, 5.366], [7.364, 7.682, 6.033], [7.902, 3.769, 6.218], [8.65, 7.628, 9.979], [3.386, 1.886, 10.349], [0.332, 0.782, 6.108], [10.494, 8.426, 7.398], [4.296, 2.043, 8.962], [10.331, 9.633, 8.487], [9.469, 2.91, 8.214], [9.616, 4.003, 10.81], [4.723, 3.605, 8.814], [4.678, 5.973, 9.751], [5.418, 0.884, 9.182], [10.488, 4.592, 6.51], [1.016, 7.548, 5.099], [10.316, 3.457, 9.517], [3.54, 8.05, 5.727], [9.413, 3.357, 6.653], [2.131, 5.81, 16.192], [4.837, 0.359, 13.427], [0.295, 0.471, 7.712], [0.844, 2.245, 9.892], [10.304, 8.426, 5.768], [0.203, 6.921, 11.404], [1.853, 0.997, 5.673], [9.934, 8.171, 10.822], [2.122, 6.344, 12.977], [8.054, 9.523, 12.782], [5.778, 5.154, 18.073], [1.972, 2.448, 11.039], [9.912, 2.078, 5.786], [6.963, 6.157, 5.73], [6.582, 4.355, 10.679], [0.862, 4.711, 8.995], [3.625, 4.202, 5.831], [1.872, 6.428, 7.23], [3.737, 7.72, 14.781], [7.774, 8.583, 9.008], [3.826, 9.456, 10.102], [5.698, 4.799, 9.391], [8.795, 9.691, 14.235], [3.558, 1.579, 7.6], [3.666, 2.724, 5.141], [5.714, 6.042, 15.537], [5.08, 9.758, 9.167], [2.158, 9.083, 13.074], [4.324, 0.111, 5.526], [2.386, 6.914, 5.747], [5.187, 4.408, 6.198], [7.48, 7.823, 7.633], [6.709, 4.105, 12.258], [4.714, 9.126, 6.071], [2.556, 3.998, 7.054], [9.378, 9.334, 11.846], [6.147, 1.311, 13.355], [5.158, 6.194, 17.021], [2.029, 3.987, 11.51], [6.7, 4.818, 6.576], [1.29, 4.928, 7.466], [5.855, 2.721, 12.571], [8.735, 9.87, 8.741], [6.96, 5.697, 23.504], [1.71, 8.451, 21.744], [5.291, 0.196, 19.456], [1.701, 5.724, 21.552], [1.119, 5.112, 17.34], [10.599, 1.887, 15.642], [4.894, 2.916, 17.159], [5.214, 8.453, 21.732], [5.212, 0.478, 21.547], [6.96, 0.447, 23.5], [8.233, 7.04, 15.812], [3.457, 5.699, 23.498], [10.462, 9.571, 22.041], [8.708, 1.734, 23.137], [6.177, 8.876, 15.176], [8.709, 6.983, 23.134], [0.73, 8.906, 18.088], [5.142, 0.095, 17.396], [1.795, 3.088, 18.642], [5.21, 1.736, 23.131], [5.208, 3.202, 21.742], [6.438, 1.579, 16.918], [3.741, 1.675, 19.538], [10.46, 8.136, 23.569], [8.206, 2.691, 17.191], [9.747, 1.1, 17.221], [6.958, 8.139, 23.556], [5.108, 3.48, 19.129], [5.209, 6.988, 23.126], [6.985, 4.199, 19.957], [6.957, 2.888, 23.565], [6.443, 1.84, 19.05], [1.706, 3.199, 21.741], [10.457, 5.694, 23.504], [8.716, 8.448, 21.744], [8.036, 8.989, 15.919], [10.455, 4.318, 22.034], [10.456, 2.886, 23.562], [9.515, 7.719, 18.132], [9.968, 1.906, 19.083], [1.634, 5.006, 19.33], [3.456, 4.319, 22.034], [2.484, 4.632, 15.199], [3.463, 8.138, 23.555], [9.862, 6.19, 16.643], [10.463, 0.446, 23.513], [1.617, 1.323, 19.561], [6.114, 5.38, 13.117], [3.457, 2.887, 23.561], [3.463, 9.571, 22.03], [8.715, 0.472, 21.556], [5.211, 5.723, 21.548], [10.336, 4.446, 19.95], [1.708, 1.735, 23.133], [3.464, 0.447, 23.498], [3.625, 9.461, 19.878], [7.882, 0.108, 17.123], [6.74, 9.31, 19.88], [8.681, 3.499, 19.105], [6.96, 4.32, 22.036], [8.706, 3.195, 21.741], [1.706, 6.985, 23.133], [5.412, 7.64, 17.795], [1.305, 0.552, 17.784], [8.707, 5.722, 21.552], [3.549, 7.884, 18.698], [1.779, 1.351, 12.234], [9.671, 4.975, 15.06], [1.705, 0.476, 21.552], [1.747, 7.127, 19.026], [6.966, 9.571, 22.03], [5.705, 7.283, 13.776], [2.431, 2.584, 16.368], [0.659, 0.127, 14.183], [3.538, 4.582, 19.893], [10.465, 4.929, 12.727], [8.729, 5.16, 17.962], [2.663, 0.599, 15.212], [2.674, 6.208, 10.661], [10.856, 9.768, 19.783], [10.154, 9.659, 16.457], [8.126, 3.918, 13.03], [3.417, 10.42, 11.901], [7.15, 8.2, 12.752], [7.318, 0.46, 12.567], [1.137, 7.072, 15.895], [4.111, 9.668, 15.732], [7.511, 4.388, 15.22], [6.599, 1.76, 14.891], [3.483, 6.146, 17.141], [7.699, 7.042, 19.427], [2.759, 8.909, 17.318]]}, "run_times": ["melt and quench of 2 cells with the learned potential PET-MAD, 64 runs (164 atoms): 2,238 to 6,788 s each on 4 vCPUs (AMD EPYC, Intel Xeon).", "r²SCAN relaxation, 128 runs (164 atoms): 142 to 1,430 s each on 16 vCPUs (AMD EPYC, Intel Xeon).", "HSE06 single point, 4 runs (164 atoms): 454 to 847 s each on 16 vCPUs (AMD EPYC, Intel Xeon)."]}